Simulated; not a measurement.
{"formula": "InSbSe", "space_group": "Cm", "property": "point defect", "of": {"defect": "F on Se's site", "site": ["Se", "2a", 0.8943, 0, 0.2162]}, "method": {"name": "HSE06 supercell at one k-point, with the atoms held where r²SCAN+rVV10 left them after a search in PBEsol, and corrected for its size", "program": "VASP 6.6.1, with our DFT code for the band gap and the permittivities, and pydefect 0.10.1 for the correction"}, "notes": ["Charges from +1 to −1 were calculated, in a supercell of 48 atoms whose images lie 10.6 Å apart. There, at one mean-value k-point, away from Γ, VASP relaxed eleven defect structures with PBEsol, and then, with r²SCAN+rVV10, the best at each charge that the defect held. A relaxation stops, often at its first step in the second functional, once it is predicted to gain under 4 meV more in the first or 8 meV in the second, and that gain is counted. One that runs out of steps may have up to 50 meV left. The size correction (after Kumagai and Oba) uses a static permittivity of 8.2 to 11.4 by axis. Of two sites it is on the one that is lowest at a charge of +1, by 0.07 eV in PBEsol. Its other charges were started only there, and on another site its levels may differ.", "Only the nearest neighbours are listed, so longer bonds may be left out.", "The remaining notes are on the crystal's structure and ground state.", "The gap in r²SCAN+rVV10 is typically 20 to 30% too narrow, by our tests."], "structure": {"cell": {"a": 15.952, "b": 4.063, "c": 6.801, "beta": 114.14}, "sites": [["In", "2a", 0, 0, 0], ["In", "2a", 0.4903, 0, 0.4518], ["Sb", "2a", 0.1882, 0, 0.2714], ["Sb", "2a", 0.6816, 0, 0.5589], ["Se", "2a", 0.4206, 0, 0.7426], ["Se", "2a", 0.8943, 0, 0.2162]], "relaxed_in": "r²SCAN+rVV10", "starting_structure": "a calculated one from the Alexandria database"}, "values": {"host_band_gap_eV": 1.51, "stable_charges": [1, -1], "further_charges_may_be_stable": true, "transition_levels": [{"charges": "+1/-1", "above_valence_band_eV": 1.12, "below_conduction_band_eV": 0.39}]}, "ground_state": {"method": "r²SCAN+rVV10", "program": "our DFT code", "energy_above_hull_meV_per_atom": 29, "magnetic_order": "none"}, "notes_on_the_results": {"notes": ["VASP then ran HSE06 on three of the defect's structures and on the perfect cell, with the atoms held. Those are the states that were stable in r²SCAN or might become so, and the hybrid hasn't tested any other charge. The valence-band top is the perfect cell's highest level, moved by r²SCAN's step from its k-point to the true top, and the gap of 1.5 eV is HSE06's by our DFT code. These values leave out spin–orbit coupling, which narrows the ground state's gap by 0.05 eV.", "As the Fermi level rises through the gap, the defect's charge goes from +1 to −1. (+1/−1) lies 1.12 eV above the valence-band top and 0.39 eV below the conduction-band bottom. It takes more than one electron at once, but there the charge 0 lies 0.08 eV higher, so near that a negative U isn't shown.", "Counting from the valence-band top, the study from r²SCAN+rVV10's energies, in the same gap, has (+1/−1) at 1.03 eV.", "At a charge of +1, it has 3 In at 2.32 to 2.38 Å, where Se had 3 In at 2.65 Å, and lies 1.0 Å off the site. At a charge of −1, it has 2 In at 2.13 to 2.28 Å, where Se had 3 In at 2.65 Å (of which 1 In is now 3.30 Å away), and lies 1.0 Å off the site."], "on_the_method": {"known_error": "Twenty donors' levels were 0.13 eV from measured ones on average, but the eight deeper than 0.1 eV were 0.3 off and the worst 1.2."}}, "run_times": {"this_property": ["Our DFT code, r²SCAN single point, 2 runs (6 atoms): 10 s (48 k-points) and 21 s (192 k-points) on 4 vCPUs (AMD EPYC).", "Our DFT code, r²SCAN single point with band energies, 3 runs (6 atoms, 48 k-points): from 8 s (bands at 17 k-points) to 13 s (bands at 91 k-points) on 4 vCPUs (AMD EPYC), summing to 30 s.", "Our DFT code, HSE06 single point with band energies (6 atoms, 80 k-points, bands at 6 k-points): 2.9 min on 16 vCPUs (AMD EPYC).", "Our DFT code, r²SCAN single point with band energies (6 atoms, 135 k-points, bands at 4 k-points): 12 s on 4 vCPUs (AMD EPYC).", "Our DFT code, r²SCAN DFPT Γ-point phonons, permittivity and Born charges with their ground state (6 atoms, 80 k-points, 280-point k-mesh for the density and further k-points of its own for the field's response): 49 s on 16 vCPUs (AMD EPYC).", "pydefect, finite-size charge corrections, 12 runs: 2 s each on 4 vCPUs, summing to 24 s.", "Its runs, timed or not, include those on the perfect crystal, and the semilocal search for the defect's structures."]}}